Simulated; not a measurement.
{"reaction": "Li(OiPr) → LiH + Me2CO", "what": "β-Hydride elimination from OiPr in isopropoxolithium, in the gas", "ligands": {"OiPr": "isopropoxo"}, "about": "Each species is calculated as one uncharged molecule in vacuum, in its lowest form found, whatever its form in a real solid, liquid or vapour. Molecules are chosen to fill series, and some have never been made.", "series": ["β-Hydride elimination from OiPr in M(OiPr), in the gas", "β-Hydride elimination from X in LiX, in the gas"], "method": {"program": "The DFT code, in Gaussian basis sets, with all electrons and scalar relativity (X2C).", "structures": "Shapes, conformers and spins were searched with the learned potential OrbMol-v2. The lowest few of each spin were then relaxed in PBE0-D3(BJ), which also gave the harmonic vibrations. That used x2c-TZVPPall on C and H, and the energies' basis on other atoms.", "energies": "Single points on those structures, each with a search for lower electronic states, in x2c-TZVPPall (quadruple zeta from K on) with added diffuse functions, and with no counterpoise correction. Open shells are unrestricted, and so is a singlet where that lowers it. Each species has the spin that is lowest in ωB97M-V, which is the main method. ωB97M(2) is a double hybrid.", "CCSD(T)": "On restricted Hartree–Fock orbitals, in x2c-TZVPPall, plus MP2's change on going to x2c-QZVPPall with added diffuse functions. Hf to Hg instead have cc-pwCVTZ-PP and cc-pwCVQZ-PP, with core potentials. The valence is correlated, with any shells just under it, and the rest is frozen. It isn't extrapolated to a complete basis.", "thermal_terms": "An ideal gas at 1 bar, of rigid rotors with PBE0-D3(BJ)'s unscaled harmonic vibrations. The entropy of modes under about 100 cm⁻¹ is damped by Grimme's formula. Only one conformer counts, so entropies and free energies of floppy molecules are rough. All the methods share these terms, and the spin–orbit shift.", "charges_and_bond_orders": "Intrinsic charges and spin populations come from the DFT code's own form of intrinsic atomic orbitals, and bond orders are Wiberg–Mayer indices in similar orbitals.", "spin_orbit_coupling": "Only degenerate radicals' first-order lowering is counted, from their PBE0 orbitals, or for a free atom from the DFT code's built-in PBE atom."}, "check_against_measurements": "This kind of step is unchecked, as the check had no such case. On 16 measured enthalpies of reductive elimination (of H2, CH4, SiH4 or a halogen, mostly from groups 13 and 14), ωB97M-V is off by a mean of 11 kJ/mol (3.7%), and passes the marks that were set beforehand.", "check_of_the_search": "Of 139 random reactions that were searched again, with 2.5 times the effort and other random starts, 0 of 263 species and 2 of 32 saddles came out over 4 kJ/mol lower. The largest fall in a barrier was 41 kJ/mol (13%). The reaction enthalpies moved by a mean of 0.1 kJ/mol (0.04%). That leaves out 1 whose repeat hadn't ended.", "products_less_reactants": {"enthalpy_at_298_K_kJ_per_mol": {"ωB97M-V": 187.4, "PBE0-D3(BJ)": 197.2, "r²SCAN-D4": 192.9, "ωB97M(2)": 192.0, "CCSD(T)": 199.0}, "agreement": "The 5 values agree on its sign. They span 12 kJ/mol, or 6% of ωB97M-V's.", "its_parts_kJ_per_mol": {"ωB97M-V electronic energy": 210.2, "spin–orbit shift": 0.0, "PBE0-D3(BJ) zero-point energy": -29.0, "heating to 298 K": 6.1}, "PBE0-D3(BJ)_entropy_at_298_K_J_per_mol_K": 146, "ωB97M-V_Gibbs_energy_at_1_bar_kJ_per_mol": {"298 K": 144, "500 K": 115, "700 K": 86}, "D3(BJ)_dispersion's_part_of_PBE0's_value_kJ_per_mol": 4.6}, "barrier": {"path": "One step, in the reactant's spin, in which a hydrogen moves from the ligand's β carbon to the centre, through a four-membered ring. No other mechanism was searched, and one may be faster.", "search": "It's the lowest found in 16 tries with the learned potential OrbMol-v2, refined in ωB97M-V. It was followed downhill to both sides in ωB97M-V too.", "check_against_measurements": "This reaction counts as unchecked, as the check had too few cases like it. A check on 9 measured activation energies (of β-hydride elimination from alkyls of B, Al and Ga, and of the decay of SiH4, Si2H6 and GeH4) missed its marks, as only 5 gave a saddle in PBE0. With ωB97M-V added for such saddles, 9 of the same cases give one, and ωB97M-V is off by a mean of 10 kJ/mol (6.3%), and most on Si2H6, whose saddle lies under its products. Its changes between like molecules are 83% off, and too few are clear for a verdict.", "notes": ["PBE0-D3(BJ) gave no saddle here that could be followed down to both sides, so for this barrier the structures and vibrations of the saddle and the reactants are ωB97M-V's.", "In enthalpy the saddle lies below the separate products, so parting those takes more than this barrier."], "from_the_separate_reactants_to_the_saddle_without_tunnelling": {"enthalpy_at_298_K_kJ_per_mol": {"ωB97M-V": 111.8, "PBE0-D3(BJ)": 113.6, "r²SCAN-D4": 106.5, "ωB97M(2)": 118.8, "CCSD(T)": 124.0}, "agreement": "The 5 values agree on its sign. They span 17 kJ/mol, or 16% of ωB97M-V's.", "its_parts_kJ_per_mol": {"ωB97M-V electronic energy": 131.4, "spin–orbit shift": 0.0, "ωB97M-V zero-point energy": -20.3, "heating to 298 K": 0.7}, "ωB97M-V_entropy_at_298_K_J_per_mol_K": 3, "ωB97M-V_Gibbs_energy_at_1_bar_kJ_per_mol": {"298 K": 111, "500 K": 110, "700 K": 109}, "D3(BJ)_dispersion's_part_of_PBE0's_value_kJ_per_mol": -0.6}, "saddle_in_ωB97M-V_with_PBE0's_charges_and_orders": {"imaginary_wavenumber_cm⁻¹": 219, "breaking": [{"bond": "C–H", "length_Å": 2.418, "order": 0.14}, {"bond": "Li–O", "length_Å": 1.838, "order": 0.1}], "forming": [{"bond": "Li–H", "length_Å": 1.645, "order": 0.36}], "moving_hydrogen's_intrinsic_charge_e": -0.63, "centre's_intrinsic_charge_e": 0.74, "atoms_Å": "Li 0.000 0.000 0.000; C -0.018 -2.302 -2.273; C 0.242 -2.181 -0.800; C -0.397 -3.209 0.086; O 1.113 -1.417 -0.366; H -1.083 -2.400 -2.463; H 0.380 -1.442 -2.802; H 0.483 -3.207 -2.629; H -1.491 -0.533 -0.445; H -1.457 -3.293 -0.135; H -0.250 -2.957 1.131; H 0.078 -4.173 -0.121"}}, "rates": {"method": "Transition-state theory for this one path, with no tunnelling or recrossing. It's capped where the step or its reverse would outrun the collisions of hard spheres 5 Å across. It's the forward rate alone, in the high-pressure limit, so a small molecule at a reactor's pressure can be far slower, and a surface far faster. The rates aren't checked against measurements, and an error of 10 kJ/mol changes one 8-fold at 300 °C. The methods share their entropies, whose error can be tenfold too, and isn't in the spread.", "200 °C": {"log10_of_the_rate_per_s": {"ωB97M-V": -2.9, "PBE0-D3(BJ)": -4.0, "r²SCAN-D4": -3.6, "ωB97M(2)": -3.5, "CCSD(T)": -4.2}, "spread_across_methods_in_powers_of_ten": 1.3, "in_ωB97M-V": {"set_by": "the products' parting", "ΔH_kJ_per_mol": 189, "log10_of_the_prefactor_of_exp(−ΔH/RT)_per_s": 17.9}}, "300 °C": {"log10_of_the_rate_per_s": {"ωB97M-V": 0.6, "PBE0-D3(BJ)": -0.3, "r²SCAN-D4": 0.1, "ωB97M(2)": 0.2, "CCSD(T)": -0.4}, "spread_across_methods_in_powers_of_ten": 1.1, "in_ωB97M-V": {"set_by": "the products' parting", "ΔH_kJ_per_mol": 189, "log10_of_the_prefactor_of_exp(−ΔH/RT)_per_s": 17.8}}, "400 °C": {"log10_of_the_rate_per_s": {"ωB97M-V": 3.1, "PBE0-D3(BJ)": 2.4, "r²SCAN-D4": 2.7, "ωB97M(2)": 2.8, "CCSD(T)": 2.2}, "spread_across_methods_in_powers_of_ten": 0.9, "in_ωB97M-V": {"set_by": "the products' parting", "ΔH_kJ_per_mol": 189, "log10_of_the_prefactor_of_exp(−ΔH/RT)_per_s": 17.8}}}, "species": [{"species": "Li(OiPr)", "name": "isopropoxolithium", "formula": "C3H7LiO", "spin": "singlet", "starts_relaxed": {"by the learned potential": 24, "by DFT, until clearly higher": 1}, "in_PBE0-D3(BJ)": {"bonds_to_the_centre": [{"ligand": "OiPr", "count": 1, "distances_Å": {"Li–O": 1.584}, "bond_order": 0.26, "relaxed_force_constant_N_per_m": 258, "ligand's_intrinsic_charge_e": -0.93}], "centre's_charge_e": {"intrinsic": 0.93, "Bader": 0.91}, "dipole_moment_D": 5.45, "highest_filled_level_eV": -5.78, "orbital_gap_eV": 4.75, "zero_point_energy_kJ_per_mol": 256.9, "entropy_at_298_K_J_per_mol_K": 321, "strongest_harmonic_infrared_bands_[cm⁻¹,km/mol]": [[117, 73], [133, 78], [1283, 334], [2888, 102], [3107, 128]], "atoms_Å": "Li 0.000 0.000 0.000; C -1.912 -2.157 -2.429; C -2.161 -1.759 -0.977; C -2.271 -3.001 -0.098; O -1.182 -0.917 -0.521; H -2.708 -2.798 -2.819; H -1.848 -1.265 -3.056; H -0.964 -2.697 -2.507; H -3.145 -1.253 -0.946; H -3.077 -3.664 -0.425; H -2.461 -2.710 0.938; H -1.330 -3.558 -0.127"}}, {"species": "LiH", "name": "lithium hydride", "formula": "HLi", "spin": "singlet", "starts_relaxed": {"by the learned potential": 8, "by DFT, until clearly higher": 1}, "in_PBE0-D3(BJ)": {"bonds_to_the_centre": [{"ligand": "H", "count": 1, "distances_Å": {"Li–H": 1.6}, "bond_order": 0.64, "relaxed_force_constant_N_per_m": 103, "ligand's_intrinsic_charge_e": -0.62}], "centre's_charge_e": {"intrinsic": 0.62, "Bader": 0.89}, "dipole_moment_D": 5.76, "highest_filled_level_eV": -5.44, "orbital_gap_eV": 4.33, "zero_point_energy_kJ_per_mol": 8.4, "entropy_at_298_K_J_per_mol_K": 171, "strongest_harmonic_infrared_bands_[cm⁻¹,km/mol]": [[1406, 159]], "atoms_Å": "Li 0.000 0.000 0.000; H -1.571 -0.214 -0.213"}}, {"species": "Me2CO", "name": "acetone", "formula": "C3H6O", "smiles": "CC(C)=O", "spin": "singlet"}], "run_times": ["search over shapes, conformers and spins, with the learned potential OrbMol-v2, 3 runs (2 to 12 atoms): 12 to 24 s each on 4 vCPUs (AMD EPYC, Intel Xeon).", "PBE0-D3(BJ) relaxations and vibrations, in the DFT code, 3 runs (2 to 12 atoms): 7 to 70 s each on 4 vCPUs (AMD EPYC).", "single points in four functionals, with PBE0's charges and bond orders, in the DFT code, 5 runs (2 to 12 atoms): 17 to 80 s each on 4 vCPUs (AMD EPYC).", "CCSD(T) in a triple-zeta basis, and MP2 in a quadruple-zeta one, in the DFT code, 4 runs (10 to 12 atoms): 11 to 61 s each on 8 vCPUs (AMD EPYC).", "CCSD(T) in a triple-zeta basis, and MP2 in a quadruple-zeta one, in the DFT code (2 atoms): 4 s on 4 vCPUs (AMD EPYC).", "search for the saddle point, with the learned potential OrbMol-v2 (12 atoms): 145 s on 4 vCPUs (AMD EPYC).", "PBE0-D3(BJ) saddle search and vibrations, in the DFT code (12 atoms): 173 s on 4 vCPUs (AMD EPYC).", "ωB97M-V saddle search, relaxations and vibrations, in the DFT code (12 atoms): 355 s on 8 vCPUs (Intel Xeon)."]}